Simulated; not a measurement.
{"molecule": "PtBr(CO)", "what": "The cross section and rate for the ionisation of bromo(carbonyl)platinum by electrons, with its polarisability, in the gas", "formula": "CBrOPt", "ligands": {"CO": "carbonyl"}, "about": "Each species is calculated as one molecule in vacuum, in its lowest form found. Molecules are chosen to fill series, and some have never been made.", "series": ["The ions of MBr(CO), in the gas", "The ions of PtBrₙ(CO), in the gas", "The ions of PtBr(CO)ₙ, in the gas"], "method": {"structure": "The lowest form found of the neutral, a doublet, from starts that the learned potential OrbMol-v2 proposed. It was relaxed in ωB97X-D3(BJ), in PySCF.", "cross_section": "The binary-encounter-Bethe (BEB) model of Kim and Rudd (Phys. Rev. A 50, 3954), a formula with no fitted constant, on the binding and kinetic energies of Hartree–Fock orbitals from PySCF 2.15.1. Those are in def2-TZVP. The level with the largest share (95%) of the orbital that ωB97X-D3(BJ)'s ion lacks is moved to ωB97M-V's vertical ionisation energy, as is any that lies above that, and the others keep Hartree–Fock's energies, which are often too deep. The rates depend strongly on those levels, so they're rougher than the peak. It's the total over all the ions that a collision gives, but leaves out excitation followed by autoionisation. Orbitals of like energies are listed together. Atoms beyond Ne have that basis uncontracted, and SBKJC core potentials, after Huo and Kim (Chem. Phys. Lett. 319, 576). Ionisation from those cores is left out.", "on_G₀W₀'s_levels": "The same sum, on ωB97X-D3(BJ)'s orbitals in that basis, with their binding energies from PySCF's G₀W₀ (density-fitted, by analytic continuation), and with no level moved. Each estimates a band of the photoelectron spectrum, without spin–orbit coupling, though beyond about 20 eV a real band often breaks up into satellites. Levels that DFT puts deeper than 40 eV only keep DFT's energies, and are marked so. A level's make-up is Löwdin's, in the free atoms' orbitals. Each spin has levels of its own, which only roughly stand for the ion's multiplets.", "dipole_and_polarisability": "ωB97M-V without its VV10 term, in PySCF, with all electrons in x2c-TZVPPall and diffuse functions. The polarisability is the electronic part alone, from the dipole in small static fields."}, "checks_against_measurements": ["On 1 measured peak cross section of a transition metal's compound, BEB on Hartree–Fock's levels is off by 0.30 Å² (2.0%), but that is too few to judge. BEB on G₀W₀'s levels is off by 9.7%.", "The rates, and the cross sections away from the peak, aren't checked.", "On 23 measured first photoelectron bands of transition metals' compounds (mostly closed shells), G₀W₀ is off by a mean of 0.25 eV (2.6%) and at most 0.7 eV, which passes the limit of 5% that was set beforehand. Their deeper levels aren't checked.", "On 16 measured polarisabilities (of hydrides, halides, three metallocenes and OsO4), ωB97M-V is off by a mean of 0.31 Å³ (3.6%), which passes the limit of 6% that was set beforehand, as do its trends. It had no case like this one, so this counts as unchecked."], "vertical_ionisation_energy_eV": {"ωB97M-V": 9.64, "PBE0-D3(BJ)": 9.67, "r²SCAN-D4": 9.69, "B2GP-PLYP-D3(BJ)": 9.72, "CCSD(T)": 9.72}, "Hartree–Fock_orbitals_[binding_eV,kinetic_eV,electrons]": [[10.1, 24.0, 4, "moved to the ionisation energy"], [11.2, 27.4, 1], [12.1, 22.9, 1], [12.2, 64.0, 2], [12.9, 41.3, 1], [13.2, 63.2, 2], [13.8, 55.6, 4], [18.8, 52.3, 4], [19.9, 51.8, 1], [20.3, 54.5, 1], [23.4, 65.8, 2], [26.9, 14.3, 2], [42.4, 78.0, 2], [71.6, 63.7, 5], [73.6, 63.9, 1], [121.9, 48.9, 2], [311.2, 436.2, 2], [563.4, 794.4, 2]], "BEB_cross_section_Å²": {"10 eV": 0.119, "12 eV": 0.859, "15 eV": 2.5, "20 eV": 5.11, "30 eV": 8.73, "50 eV": 11.6, "70 eV": 12.2, "100 eV": 11.8, "200 eV": 9.52, "500 eV": 5.69, "1000 eV": 3.48}, "its_peak": {"eV": 74, "Å²": 12.2}, "BEB_rate_coefficient_for_Maxwellian_electrons_m³_per_s": {"kT = 2 eV": {"value": 4.4e-16, "with_the_methods'_highest_and_lowest_ionisation_energies": [4.2e-16, 4.4e-16]}, "kT = 3 eV": {"value": 3.2e-15, "with_the_methods'_highest_and_lowest_ionisation_energies": [3.2e-15, 3.2e-15]}, "kT = 5 eV": {"value": 1.9e-14, "with_the_methods'_highest_and_lowest_ionisation_energies": [1.9e-14, 1.9e-14]}, "kT = 10 eV": {"value": 9.1e-14, "with_the_methods'_highest_and_lowest_ionisation_energies": [9e-14, 9.1e-14]}}, "on_G₀W₀'s_levels": {"G₀W₀_levels_[binding_eV,kinetic_eV,electrons,make-up]": [[9.7, 26.9, 4, "82% Br 4p"], [10.4, 62.8, 2, "100% Pt 5d"], [10.7, 32.9, 1, "36% Pt 6s, 31% Pt 5d"], [11.2, 62.6, 2, "100% Pt 5d"], [11.6, 25.6, 1, "78% Br 4p"], [11.9, 35.8, 1, "51% Br 4p, 24% Pt 5d"], [12.2, 52.8, 4, "75% Pt 5d"], [17.2, 52.8, 4, "62% O 2p, 31% C 2p"], [17.8, 58.1, 2, "40% O 2p"], [20.3, 62.0, 2, "32% O 2p, 29% C 2s"], [23.1, 14.6, 2, "90% Br 4s"], [36.1, 79.2, 2, "57% O 2s"], [64.2, 64.4, 5, "100% Pt 5p", "DFT's"], [65.6, 64.3, 1, "98% Pt 5p", "DFT's"], [110.3, 50.2, 2, "98% Pt 5s", "DFT's"], [284.3, 435.4, 2, "99% C 1s", "DFT's"], [526.4, 793.7, 2, "100% O 1s", "DFT's"]], "BEB_cross_section_Å²": {"10 eV": 0.0913, "12 eV": 1.0, "15 eV": 3.09, "20 eV": 6.07, "30 eV": 10.1, "50 eV": 13.2, "70 eV": 13.8, "100 eV": 13.4, "200 eV": 10.7, "500 eV": 6.35, "1000 eV": 3.87}, "its_peak": {"eV": 72, "Å²": 13.8}, "BEB_rate_coefficient_for_Maxwellian_electrons_m³_per_s": {"kT = 2 eV": 5.1e-16, "kT = 3 eV": 3.9e-15, "kT = 5 eV": 2.3e-14, "kT = 10 eV": 1.1e-13}, "agreement": "Its first level, at 9.67 eV, is 1% below ωB97M-V's vertical ionisation energy without its spin–orbit shift. Its peak is 13% above that on Hartree–Fock's levels, and its rate at kT = 3 eV is 19% above theirs."}, "in_ωB97M-V": {"dipole_moment_D": 3.33, "mean_polarisability_Å³": 11.0}, "atoms_in_ωB97X-D3(BJ)_Å": "Pt 0.000 0.000 0.000; Br 0.402 -1.420 -1.867; C -0.324 1.125 1.471; O -0.520 1.802 2.358", "run_times": ["ωB97X-D3(BJ) relaxations of a neutral species, with its vibrations, and its single points in four functionals and with spin–orbit coupling, and its ions at that structure, its Hartree–Fock orbitals and its dipole in small fields, in PySCF (4 atoms): 1,282 s on 4 vCPUs (Intel Xeon).", "ωB97X-D3(BJ) single points of a neutral and its cation, with the neutral's Hartree–Fock orbitals and G0W0 levels, in PySCF (4 atoms): 68 s on 4 vCPUs (AMD EPYC)."]}